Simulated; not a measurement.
{"formula": "ZnTe", "space_group": "F-43m", "property": "point defect", "of": {"defect": "P on Te's site"}, "method": {"name": "r²SCAN+rVV10 supercell at one k-point, searched from several starting structures in PBEsol, corrected for its size, and set against HSE06's band edges, with the energies of the states that are stable or nearly so from a larger supercell of 128 atoms", "program": "VASP 6.6.1, with our DFT code for the band edges and the permittivity, and pydefect 0.10.1 for the correction", "known_error": "This sort of defect wasn't checked systematically, but donors' levels deeper than 0.1 eV were 0.4 eV from measured ones on average, and anion vacancies' 0.6 eV; formation energies were 0.5 eV off for Schottky and Frenkel pairs, nearly all in halides, and a like calculation of neutral oxygen vacancies was 0.8 eV off; those tests had no larger supercell."}, "notes": ["Charges from +1 to −1 were calculated, in a supercell of 54 atoms whose images lie 12.9 Å apart. There, at one mean-value k-point, away from Γ, VASP relaxed ten defect structures with PBEsol, and then, with r²SCAN+rVV10, the best at each charge that the defect held. A relaxation stops, often at its first step in the second functional, once it is predicted to gain under 4 meV more in the first or 8 meV in the second, and that gain is counted. One that runs out of steps may have up to 50 meV left. The size correction (after Kumagai and Oba) uses a static permittivity of 10.3.", "Only the nearest neighbours are listed, so longer bonds may be left out.", "The remaining notes are on the crystal's structure and ground state.", "The gap in r²SCAN+rVV10 is typically 20 to 30% too narrow, by our tests.", "With spin–orbit coupling a gap in r²SCAN+rVV10 is usually too narrow, so it needn't be nearer the real one than the gap without."], "structure": {"cell": {"a": 6.082}, "sites": [["Zn", "4a", 0, 0, 0], ["Te", "4c", 0.25, 0.25, 0.25]], "relaxed_in": "r²SCAN+rVV10", "starting_structure": "a measured one from the Crystallography Open Database"}, "values": {"host_band_gap_eV": 2.32, "stable_charges": [0, -1], "transition_levels": [{"charges": "0/-1", "above_valence_band_eV": 0.07, "below_conduction_band_eV": 2.24, "kind": "shallow acceptor"}], "formation_energy_with_fermi_level_at_valence_band_top_eV": {"+1": 1.76, "0": 1.01, "-1": 1.08}, "formation_energy_with_fermi_level_in_mid_gap_eV": -0.08, "growth_for_these_energies": {"favours_the_defect": "most", "chemical_potentials_from_elements_at_0_K_eV": {"P": -0.38, "Te": -0.9}, "in_equilibrium_with": ["solid ZnP₂ from the Materials Project", "solid Zn₃P₂ from the Materials Project"]}}, "measured": ["Measured on ZnTe (F-43m): defect level above the valence band 63.5 meV (for P, acceptor).", "Measured on ZnTe (F-43m): defect level above the valence band 63 meV (for P, acceptor, anion site)."], "ground_state": {"method": "r²SCAN+rVV10", "program": "our DFT code", "energy_above_hull_meV_per_atom": 0, "magnetic_order": "none"}, "notes_on_the_results": {"notes": ["Aligned by the mean electrostatic potential, HSE06's valence-band top lies 0.26 eV below r²SCAN+rVV10's, and its conduction-band bottom 0.22 eV above r²SCAN+rVV10's, whose gap is 1.84 eV with the supercell's settings. These values leave out spin–orbit coupling, which narrows the ground state's gap by 0.28 eV. Unless it is said below, a deep level stays put while those edges move, so its depth changes by that edge's shift.", "With r²SCAN+rVV10, VASP also relaxed the states that are stable or nearly so in a larger supercell, of 128 atoms whose images lie 17.2 Å apart, and corrected them likewise. That changed their energies by −0.02 eV at −1. The results include those changes, while the structures and any other state's energy are the first cell's. Counting from the valence-band top, the first cell alone gave (0/−1) shallow, about 0.075 eV from the valence-band top by a hydrogen-like model.", "The level (0/−1) is shallow: no deeper state of its hole was found by a search that began in PBEsol, and a hydrogen-like model with a calculated band mass of 0.59 free-electron masses binds it by roughly 0.075 eV. No positive state was found to be stable in the gap (though the crossing (+1/−1) lies only 0.34 eV inside the valence band).", "At a charge of −1, it has 4 Zn at 2.32 Å, where Te had 4 Zn at 2.63 Å.", "At a charge of +1 it or the atoms near it can rearrange, but the best such structure that was found misses being stable by 0.75 eV where it comes nearest: it has 3 Zn at 2.36 Å and 1 Te at 2.62 Å, where Te had 4 Zn at 2.63 Å (of which 1 Zn is now 3.78 Å away), and lies 0.9 Å off the site, and one Te atom has moved 0.9 Å towards the defect's site.", "With the Fermi level less than 1.24 eV below the conduction-band bottom its energy is below zero, so it would form until it had pushed the Fermi level back.", "The functionals r²SCAN+rVV10, HSE06 and DD-RSH-CAM agree that this defect can turn negative (an acceptor level), and that it is stable at a charge of 0 and −1. A level counts here however deep it is, and needn't dope the crystal. The one level that can be compared is (0/−1): r²SCAN+rVV10, HSE06 and DD-RSH-CAM make it shallow by the same hydrogen-like model, and differ by under 1% of the gap. These results aren't independent: each hybrid starts from r²SCAN+rVV10's structures and spins and tries no other charge, and r²SCAN+rVV10 takes HSE06's band edges."]}, "run_times": {"this_property": ["Our DFT code, r²SCAN single point, 2 runs (2 atoms): 4 s (6×6×6 k-mesh) and 5 s (9×9×9 k-mesh) on 4 vCPUs (AMD EPYC).", "Our DFT code, r²SCAN single point with band energies, 3 runs (2 atoms): from 3 s (6×6×6 k-mesh, bands at 9 k-points) to 4 s (6×6×6 k-mesh, bands at 45 k-points) on 4 vCPUs (AMD EPYC), summing to 10 s.", "Our DFT code, HSE06 single point with band energies (2 atoms, 6×6×6 k-mesh, bands at 3 k-points): 14 s on 16 vCPUs (AMD EPYC).", "Our DFT code, r²SCAN DFPT Γ-point phonons, permittivity and Born charges with their ground state (2 atoms, 7×7×7 k-mesh, further k-points of its own for the field's response): 13 s on 4 vCPUs (AMD EPYC).", "pydefect, finite-size charge corrections, 10 runs: 1 to 2 s each on 4 vCPUs, summing to 19 s.", "Its runs, timed or not, include those on the perfect crystal, and any on an element, but not those behind its hull of competing phases."]}}